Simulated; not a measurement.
{"step": "Ru(dmpd)2* → Ru(dmpd)* + dmpd*", "covered_by": "H*, 8 in the cell, or 5.0 a nm²", "abbreviations": {"dmpd": "2,4-dimethylpentadienyl, C7H11"}, "face": "Ru(0001)", "about": "Part of a network of reactions for the thermal atomic layer deposition of Ru on itself. The slab was cut from the crystal at rev-vdW-DF2's lattice (a = 2.711, c = 4.276 Å), and is 6.4 Å thick, with its lowest 50% of atoms held. In rev-vdW-DF2's tests of this slab with Cl, CO and an adatom, a finer k-mesh than the energies' moved an energy of adsorption by up to 0.01 eV (0.5%), a wider cell (where the site was the same) by 0.01 eV (0.6%), and more held layers by 0.07 eV (3.3%), where the percentages are of those energies' mean size.", "method": "Plane-wave PAW DFT in our DFT code. rev-vdW-DF2 made the structures and vibrations, from starts that learned potentials proposed, and r²SCAN+rVV10, optB88-vdW and RPBE are single points on those structures. optB88-vdW is close kin to rev-vdW-DF2, so their agreement shows little. RPBE has no dispersion, so it binds large fragments too weakly, to the slab and to each other. A star marks what is adsorbed. Energies are electronic, with no zero-point energy unless they say so. PET-MAD ran with D3 dispersion. The slab is Ru100, with its lowest 50 atoms held, in a cell of 1.59 nm² by 27.5 Å, with a dipole correction. Its k-mesh is 2×2 shifted for structures and 3×3 shifted for energies, which are extrapolated from a Gaussian smearing of 0.2 eV. Each energy had a search for lower electronic states. rev-vdW-DF2's also tested for a magnet, and the other methods have spin only where it found one. In a bond or a structure the slab's atoms are marked (s) and the layer's (l), and z is from the slab's highest atom under the layer alone. Atoms count as bonded within 1.22 times the sum of their covalent radii plus 0.1 Å, and hollows of different stacking aren't told apart. Wavenumbers are with the slab held still, so by the reduced mass the stretch of a bond to one of its atoms is too low, by up to about half where that atom is much the lighter. The layer is held still too, so the stretch of a heavy atom's bond to one of its light atoms can be several times too low. The layer's copies are spectators, and whatever the equation names is added to them. Every structure has that same count, which stay whole on the slab but are arranged anew, and its energy is taken against the layer alone, as its own search arranged it, which needn't be the lowest way. What is added can squeeze the spectators into the rest of a small cell, which can cost more than on a wide face at this coverage. Only a metal atom that is added, bare or in a complex, may bond to spectators, and not if one of its ligands is their like. Any other bond to one counts as another species, and so as another step. Whether such a layer would form, or last at a process's temperature, isn't tested here. Each reactant and product is at its lowest found, in a cell of its own with the whole layer. But Ru(dmpd)2* was sought by landing the free molecule, so a lower form may lie behind a barrier. A path may pass through such a form, and the values still count from the given one.", "the_layer_alone_in_rev-vdW-DF2": {"copies_by_their_bonds": {"H to 3 Ru": 8}}, "search": "The learned potential PET-MAD began 32 scans, tried tops in 112 further arrangements of the spectators, and refined the lowest. A further search put DFT's top on the clean face among the spectators. Another search began from a low pose of Ru(dmpd)2* that DFT had relaxed. DFT tried only the lowest few paths, and a lower one may exist. Moves between sites, of the spectators too, are taken to be faster than the step.", "known_errors": ["Against 15 barriers of small molecules on Ru, Rh, Ir and NiAl, derived from measurements (three are those of functionals that match molecular beams, one of them RPBE), the mean absolute error was 0.41 eV (46% of the mean size) in rev-vdW-DF2, 0.50 (55%) in r²SCAN+rVV10, 0.35 (39%) in optB88-vdW and 0.16 (18%) in RPBE. On average rev-vdW-DF2 put the 7 from the gas 0.56 eV (77%) too low, the 5 splittings on the surface 0.29 eV (31%) too low and the 3 recombinations 0.28 eV (22%) too high. In rev-vdW-DF2, 29 differences between them of over 0.2 eV (0.87 on average) were 58% off, and 86% had the right sign. So rev-vdW-DF2 missed our pass mark (0.2 eV and 25%, with differences under 50% off and 85% right in sign). RPBE met it. Trends between faces are barely tested. No measured case had a halogen, a precursor or a large ligand, or was on Mo or a silicide.", "In all 26 whole reactions that were checked against tabulated enthalpies (of metal halides, carbonyls and RuO₄), all four methods put the way from the gaseous precursor to the film too far uphill, by a mean 1.6 to 1.9 eV a molecule (47% to 57% of the mean size). Their spread doesn't show this error, and how it's shared among the steps is unknown.", "That check is of clean faces. Among spectators only two values were checked, water's binding among O on Ru and CO's barrier to burning among O on Rh (with 0.44 of a layer, against the measured 0.5), and the mean absolute error was 0.18 eV (20% of the mean size) in rev-vdW-DF2, 0.33 (37%) in r²SCAN+rVV10, 0.18 (21%) in optB88-vdW and 0.27 (30%) in RPBE. These are too few for a pass.", "A lower arrangement may exist. A fragment that is no step's reactant has seldom had such a start.", "Of 161 random states and tops on covered faces, a search twice as long from another seed found one lower by over 0.1 eV for 29 (18%), by 1.12 eV at most, and only a higher one for 25. It found one for 1 of the 2 that had none.", "In 14 random cases with no spin in the narrower cells, VASP's r²SCAN+rVV10 gave the saddles' heights over their two ends within 0.008 eV of this program's on average (1.0% of their mean size), and 0.04 eV at worst."], "outcome": "The top is a saddle that was converged on DFT's forces, with a negative curvature along its mode. DFT relaxations from its two sides gave the structures before and after it. Those could stop at 0.05 eV/Å, so either may be a shelf and no true minimum. It's the highest point of a path of several stages, not all of which DFT followed. The saddle's mode hardly changes the reacting Ru–C distance, so it's mainly another motion, such as a turn, a slide or an approach to the slab.", "top_above_the_reactants_eV": {"covered": {"r²SCAN+rVV10": 0.96, "RPBE": 1.11}}, "top_above_the_free_molecule_eV": {"covered": {"RPBE": 2.21, "signs": "differ, but only by RPBE's"}}, "rates": {"about": "By transition-state theory, at kT/h over the highest in free energy of the top and the two sides, with no tunnelling, diffusion or count of equivalent paths. Where two fragments meet, a constant is per site, and is to be multiplied by both coverages. The adsorbate's atoms vibrate harmonically on a rigid slab, with imaginary modes and those under 50 cm⁻¹ raised to that, which understates the entropy of what is loosely bound. They leave out the layer's own vibrations and the entropy of its arrangements. The products apart have no energy here, so no rise to them is counted.", "°C": [200, 300, 400], "forward": {"rev-vdW-DF2_zero_point_change_to_the_top_eV": -0.05, "rev-vdW-DF2_prefactor_over_the_top_at_300_°C_per_s": "4.6e+12", "log10_rate_constant_per_s": {"rev-vdW-DF2": [4.0, 5.6, 6.7], "r²SCAN+rVV10": [2.9, 4.7, 5.9], "optB88-vdW": [4.1, 5.6, 6.7], "RPBE": [1.3, 3.3, 4.7], "range": [2.8, 2.3, 2.0], "range_without_RPBE": [1.2, 0.9, 0.8]}}, "from_the_gas": {"about": "Of an ideal gas that is trapped at every collision, and then either leaves or takes this step, on 15 sites a nm². It assumes a free way to where the path begins, which may be a ready hole in the layer, so the real chance may be orders of magnitude lower.", "collisions_per_site_and_s_at_10_Pa": [4700.0, 4300.0, 4000.0], "log10_chance_per_collision_if_the_way_in_is_free": {"rev-vdW-DF2": [0.0, -0.2, -0.5], "r²SCAN+rVV10": [0.0, 0.0, 0.0], "optB88-vdW": [0.0, -0.2, -0.6], "RPBE": [-27.3, -23.3, -20.5], "range": [27.3, 23.3, 20.5], "range_without_RPBE": [0.0, 0.2, 0.6]}}}, "in_rev-vdW-DF2": {"apart": {"Ru(dmpd)2*": "C to 1 Ru (×2); C to 3 Ru"}, "along_the_path": {"before": {"eV_against_the_top_on_the_structures_mesh": -0.26, "parting_Ru1–C13_Å": 2.34, "bonded": "Ru to 1 Ru; C to 1 Ru (×4); H to 1 Ru (×2); Ru to a spectator's H"}, "top": {"eV_against_the_top_on_the_structures_mesh": 0.0, "parting_Ru1–C13_Å": 2.33, "bonded": "Ru to 1 Ru; C to 1 Ru (×4); H to 1 Ru; Ru to a spectator's H"}, "after": {"eV_against_the_top_on_the_structures_mesh": -1.91, "parting_Ru1–C13_Å": 3.62, "bonded": "Ru to 3 Ru; C to 1 Ru (×5); Ru to a spectator's H"}}, "at_the_top": {"bonds_to_the_slab_Å": {"Ru1–Ru(s)": [3.02], "C2–Ru(s)": [2.14], "C5–Ru(s)": [2.29], "C10–Ru(s)": [2.31], "C13–Ru(s)": [2.39], "H15–Ru(s)": [1.97]}, "own_bonds_Å": {"Ru1–H3": 1.85, "C2–C5": 1.42, "C5–C6": 1.52, "C5–C10": 1.47, "C10–C12": 1.45, "Ru1–C13": 2.33, "C12–C13": 1.42, "Ru1–H15": 1.89, "C13–H15": 1.19, "C12–C16": 1.52, "Ru1–C20": 2.17, "Ru1–C23": 2.19, "C20–C23": 1.45, "C23–C24": 1.5, "Ru1–C28": 2.14, "C23–C28": 1.42, "Ru1–C30": 2.13, "C28–C30": 1.47, "Ru1–C31": 2.22, "C30–C31": 1.42, "C30–C34": 1.5}, "bader_charge_e": -0.04, "bader_charges_e": {"Ru1": 0.59, "C2": -0.16, "C5": -0.07, "C6": 0.01, "C10": -0.11, "C12": -0.03, "C13": -0.26, "C16": 0.01, "C20": -0.14, "C23": -0.06, "C24": 0.03, "C28": -0.11, "C30": -0.06, "C31": -0.13, "C34": 0.04}, "work_function_eV": {"the_layer_alone": 5.3, "with_it": 3.91}, "wavenumbers_cm-1": "68i 50 58 63 71 79 96 102 140 149 158 166 174 181 187 225 229 243 248 272 286 307 312 329 362 383 393 399 413 435 450 465 520 542 570 577 585 676 706 740 752 762 804 818 826 839 846 857 888 902 911 919 960 963 981 987 992 996 1002 1008 1010 1027 1109 1143 1179 1200 1254 1277 1294 1324 1326 1343 1348 1354 1355 1364 1369 1405 1409 1412 1422 1423 1428 1429 1431 1434 1446 1447 1471 1961 2633 2889 2904 2931 2933 2960 2980 2986 2990 2992 2993 2995 3019 3027 3031 3035 3036 3040 3047 3082 3128", "to_the_nearest_spectators_Å": ["Ru1–H(l) 1.85", "H19–H(l) 2.21", "H32–H(l) 2.24"]}}, "notes": ["The clean face's top is no saddle.", "The two faces' tops are bound in unlike ways, so their difference includes a change of path.", "In RPBE the reactant lies above the free molecule at this structure, so barriers and rates from that state mean little there."], "doubts": ["The barrier to getting through the layer from the gas has no estimate here, and may be what limits this step."], "run_times": ["a search for a fragment's layers with the learned potential PET-MAD (138 atoms): 2,236 s on 16 vCPUs (AMD EPYC).", "anneals by molecular dynamics, and relaxations with a learned potential, and not DFT (108 atoms): 97 s on one shared H100.", "relaxations with a learned potential, and not DFT (108 atoms): 1 s on one shared H100.", "rev-vdW-DF2 relaxation of a slab in our DFT code, 5 runs (108 atoms): 61 to 427 s each on 16 vCPUs (AMD EPYC, Intel Xeon).", "rev-vdW-DF2 single point on a slab in our DFT code, with a search for lower electronic states, 4 runs (108 to 145 atoms): 52 to 1,014 s each on 16 vCPUs (AMD EPYC).", "a search for a fragment's poses with the learned potential PET-MAD (137 atoms): 585 s on 16 vCPUs (AMD EPYC).", "a search for a step's saddles with the learned potential PET-MAD, 4 runs (137 to 145 atoms): 2,219 to 6,565 s each on 16 vCPUs (AMD EPYC, Intel Xeon).", "a search for a fragment's poses among spectators with the learned potential PET-MAD (145 atoms): 824 s on 16 vCPUs (Intel Xeon).", "rev-vdW-DF2 search for a saddle and its ends in our DFT code, with the learned potential PET-MAD choosing the steps, 2 runs (145 atoms): 15,764 to 34,920 s each on 16 vCPUs (AMD EPYC, Intel Xeon).", "r²SCAN+rVV10 single point on a slab in our DFT code, with a search for lower electronic states, 2 runs (108 to 145 atoms): 416 to 458 s each on 16 vCPUs (AMD EPYC).", "optB88-vdW single point on a slab in our DFT code, with a search for lower electronic states, 2 runs (108 to 145 atoms): 87 to 255 s each on 16 vCPUs (AMD EPYC).", "RPBE single point on a slab in our DFT code, with a search for lower electronic states, 2 runs (108 to 145 atoms): 66 to 404 s each on 16 vCPUs (AMD EPYC, Intel Xeon).", "rev-vdW-DF2 relaxation of a held top in our DFT code, with the learned potential PET-MAD choosing the steps (145 atoms): 671 s on 16 vCPUs (Intel Xeon).", "rev-vdW-DF2 force constants of an adsorbate by finite differences in our DFT code, 7 runs (145 atoms): 1,301 to 3,854 s each on 16 vCPUs (AMD EPYC, Intel Xeon)."]}